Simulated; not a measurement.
{"formula": "Ba2ZnBi5", "space_group": "I4mm", "property": "plasma frequency and Fermi velocity", "method": {"name": "r²SCAN+rVV10", "program": "The DFT code and BoltzTraP2 26.3.1", "known_error": "In our tests on 28 metals, its plasma frequencies missed the measured ones by 13% in the median and were mostly too high, most of all in the magnets Fe and FeSn, at 1.7 and 2.6 times the measured."}, "notes": ["BoltzTraP2 interpolated the bands from 180 irreducible k-points. The sums over the Fermi surface are at 300 K, without spin–orbit coupling. The plasma frequency is Drude's, unscreened. All electrons are taken to have one mean free path λ, which isn't calculated. Correlations that make electrons heavier are left out."], "structure": {"cell": {"a": 7.257, "c": 10.366}, "sites": [["Ba", "4b", 0, 0.5, 0], ["Zn", "2a", 0, 0, 0.1728], ["Bi", "2a", 0, 0, 0.4849], ["Bi", "8c", 0.2336, 0.2336, 0.749]], "relaxed_in": "r²SCAN+rVV10", "starting_structure": "a calculated one from the Alexandria database"}, "values": {"plasma_frequency_eV": 4.5, "rms_fermi_velocity_1e5_m_per_s": 7.8, "resistivity_times_mean_free_path_1e-16_ohm_m2": 20.5, "lowest_plasma_frequency_eV": 3.46, "highest_plasma_frequency_eV": 4.93, "resistivity_times_mean_free_path_along_best_axis_1e-16_ohm_m2": 17.7, "resistivity_times_mean_free_path_along_worst_axis_1e-16_ohm_m2": 29.9}, "ground_state": {"method": "r²SCAN+rVV10", "program": "dft", "energy_above_hull_meV_per_atom": 118, "magnetic_order": "none"}, "notes_on_the_results": {"notes": ["The plasma frequency is 4.93 eV in the ab plane and 3.46 along c, with a root mean square of 4.50. On their own k-mesh, these sums have 0.43 states per eV and atom at the Fermi level.", "The resistivity times λ is 17.7 × 10⁻¹⁶ Ω m² in the ab plane and 29.9 along c, with a harmonic mean of 20.5.", "The remaining notes are on the crystal's structure and ground state.", "Spin–orbit coupling takes the ground state's density of states at the Fermi level from 0.43 to 0.58 per eV per atom."]}, "run_times": {"this_property": ["r²SCAN+rVV10 single point with band energies (8 atoms, 200 k-points, bands at 40 k-points): 25 s on 4 vCPUs (AMD EPYC).", "r²SCAN+rVV10 single point with band energies, 4 runs (8 atoms, 200 k-points): from 13 s (bands at 75 k-points) to 37 s (bands at 320 k-points) on 16 vCPUs (AMD EPYC), summing to 1.7 min.", "BoltzTraP2, band interpolation and Boltzmann transport, 3 runs (8 atoms, 6 bands): from 8 s (40 irreducible k-points) to 11 s (180 irreducible k-points) on 4 vCPUs (AMD EPYC), summing to 28 s.", "Together these used 31 vCPU-minutes."]}}